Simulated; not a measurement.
{"formula": "KAgCoCl6", "space_group": "C2", "property": "effective masses", "method": {"name": "r²SCAN+U+rVV10 without spin–orbit coupling or phonons, as the bare bands' conductivity masses, averaged over each edge's carriers at 300 K", "program": "The DFT code and BoltzTraP2 26.3.1"}, "notes": ["A carrier's mass is the harmonic mean over directions.", "The distance to the next band is the least at one k-point, among the states within 0.1 eV of the edge.", "The moments are held in their order, which a real crystal may have lost at 300 K. Another order, even of nearly the same energy, can halve or double a heavy mass.", "Values are capped at 50 mₑ. A heavier mass is only rough, and the interpolation's noise can make it far too light.", "These masses can depend strongly on the U, and with the same U two codes differed by a quarter in one of our tests. Real carriers in such a crystal may hop as small polarons, which are left out.", "The remaining notes are on the crystal's structure and ground state.", "The crystal's structure is within 0.1 Å of space group P312.", "r²SCAN+U+rVV10 can choose the wrong magnetic order, or give one to a crystal that really has none.", "With a U, an order of the d orbitals can distort a crystal far more than it really does."], "caution": "Some of these results are doubtful; see the notes after them.", "structure": {"cell": {"a": 6.34, "b": 11.058, "c": 6.79, "beta": 90.18}, "sites": [["K", "2a", 0, 0, 0], ["Ag", "2b", 0, 0.6658, 0.5], ["Co", "2b", 0, 0.3327, 0.5], ["Cl", "4c", 0.1258, 0.496, 0.7111], ["Cl", "4c", 0.177, 0.1857, 0.7078], ["Cl", "4c", 0.1878, 0.8181, 0.7085]], "relaxed_in": "r²SCAN+U+rVV10 (U = 2.3 eV on Co)", "starting_structure": "a calculated one from the Alexandria database"}, "values": {"electron_mass_mₑ": 16, "electron_masses_by_direction_mₑ": {"along a": 10, "along b": 12, "along c": "over 50"}, "electron_density_of_states_mass_mₑ": 14, "effective_density_of_conduction_states_at_300_K_per_cm3": 1.3e+21, "distance_to_the_next_conduction_band_of_its_spin_eV": 0.05, "hole_mass_mₑ": 6.9, "hole_masses_by_direction_mₑ": {"along b": 4.5, "along a": 4.7, "along c": "over 50"}, "hole_density_of_states_mass_mₑ": 12, "effective_density_of_valence_states_at_300_K_per_cm3": 9.9e+20, "distance_to_the_next_valence_band_of_its_spin_eV": 0.0}, "ground_state": {"method": "r²SCAN+U+rVV10", "program": "dft", "energy_above_hull_meV_per_atom": 77, "magnetic_order": "antiferromagnetic", "kind_of_order_is_decided_in_this_method": false}, "notes_on_the_results": {"notes": ["Electrons: 10.0 mₑ along a, 12.2 along b and 670 along c, with a harmonic mean of 16.4. Their density-of-states mass, with all bands and valleys, is 13.6 mₑ. At the edge's own wavevector, the next band of its spin lies 0.18 eV higher. Among the states within 0.1 eV of the edge, that vertical distance falls to about 0.05 eV.", "Holes: 4.48 mₑ along b, 4.68 along a and over 1300 along c, with a harmonic mean of 6.85. Their density-of-states mass, with all bands and valleys, is 11.6 mₑ. At the edge's own wavevector, the next band of its spin lies 0.02 eV lower. Among the states within 0.1 eV of the edge, that vertical distance falls to zero.", "The gap of these bands, 0.57 eV, is well under HSE06's, 1.36, but HSE06 can overstate the gaps of such compounds, so either may be the nearer.", "The real crystal may be a metal, without these band edges.", "The magnetic cell is twice as large as the crystal's primitive cell. That folds the bands, so the next band can be the same one, brought from another wavevector.", "The remaining notes are on the crystal's structure and ground state.", "The crystal's relaxation began in space group P312 with 9 atoms in the primitive cell, and didn't keep that symmetry.", "The magnetic order is undecided, since the lowest states are too close to rank with confidence.", "The crystal has moments on Ag, which has no U, and in our tests on such compounds the gap in r²SCAN+U+rVV10 was typically a third of HSE06's."], "on_the_method": {"known_error": "We have no test on magnets or on bands as narrow as its electrons' and holes', whose masses depend strongly on the functional and the U, and whose real carriers often hop as small polarons."}}, "run_times": {"this_property": ["r²SCAN+U+rVV10 single point with band energies, 6 runs (18 atoms, 96 k-points, spin-polarised): from 23 s (bands at 1 k-point) to 2.1 min (bands at 297 k-points) on 16 vCPUs (AMD EPYC), summing to 7.4 min.", "BoltzTraP2, band interpolation and Boltzmann transport (18 atoms, 16 bands, 427 irreducible k-points): 8 s on 4 vCPUs (AMD EPYC).", "Together these used 2.0 vCPU-hours."]}}